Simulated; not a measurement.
{"formula": "SrGeP2", "space_group": "I-42d", "property": "spin–orbit splittings at the band edges", "method": {"name": "r²SCAN with spin–orbit coupling", "program": "dft", "known_error": "In our tests on 11 semiconductors with no atom heavier than tellurium, r²SCAN's split-off energies were typically 5% under the measured ones (in Carrier and Wei, arXiv:cond-mat/0403409), while its gaps are usually too narrow, and its spin splittings have had only one test against measurement (Sakano et al., arXiv:1205.3005)."}, "notes": ["The bands, and so the gap, were made self-consistent with spin–orbit coupling, with no atom moved.", "Coordinates of k are in the reciprocal axes of the conventional cell."], "values": {"r²SCAN_gap_without_the_coupling_eV": 0.96, "r²SCAN_gap_with_the_coupling_eV": 0.96, "valence_top_at": "Γ", "conduction_bottom_at": "near k = (0.67, 0, 0)", "valence_spin_splitting_meV": 0, "valence_spin_splitting_coefficient_α_eV_Å": "under 0.05", "conduction_spin_splitting_meV": 3}, "structure": {"cell": {"a": 6.961, "c": 8.03}, "sites": [["Sr", "4a", 0, 0, 0], ["Ge", "4b", 0, 0, 0.5], ["P", "8d", 0.3332, 0.25, 0.125]], "relaxed_in": "r²SCAN", "starting_structure": "a calculated one from the Alexandria database"}, "ground_state": {"method": "r²SCAN", "program": "dft", "energy_above_hull_meV_per_atom": 63, "magnetic_order": "none"}, "notes_on_the_results": {"notes": ["Without the coupling, neither edge is a threefold level that lies clear of the other bands, so no split-off energy is given.", "Spins at the valence edge: the band's two branches lie within 1 meV of each other. Near Γ they have no splitting that is linear in k, or one with a coefficient under 0.05 eV Å.", "Spins at the conduction edge: the band's two branches lie 2.6 meV apart. The edge is a valley away from the k-points at which time reversal makes them meet, so it has no linear coefficient.", "The remaining notes are on the crystal's structure and ground state.", "At its size, the gap in r²SCAN is typically 20 to 40% too narrow, by our tests, and can be under half the real one."]}, "run_times": {"this_property": ["r²SCAN+SOC single point with band energies (8 atoms, 75 k-points, with a search for the band edges over many further k-points): 22 s on 16 vCPUs (AMD EPYC)."]}}